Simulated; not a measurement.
{"material": "amorphous SiO₂/largely crystalline HfO₂ with an oxide layer of 75% Sr and 25% Eu", "family": "dipole layers between amorphous silica and largely crystalline hafnia", "design": {"dopant": "Eu", "codopant": "Sr", "share": 75}, "added_cations_1e14_per_cm2": {"Eu": 1.81, "Sr": 5.44}, "method": "Learned potentials made this structure. NEP89 quenched the two films, and PET-MAD relaxed them, and then, with every mass set to 25 u, melted the middle of the stack at 5000 K, held it at 3200 K for 4.5 ps, cooled it to 1400 K in 9 ps and then to 100 K, and relaxed it. r²SCAN in VASP at 420 eV (PAW, Γ point, dipole correction) then relaxed it for up to 12 steps, towards 0.12 eV/Å. Atoms tagged 0 stayed where the potentials put them, and those tagged 2 moved as one body. A threshold shift is the vacuum step of a blank, which is the same stack with a layer of HfO₂, less this stack's. The learned potential is poor for open 4f shells, so it melted Y in place of Eu, and only the DFT relaxation tells the two apart. There Eu is trivalent, with its 4f electrons held in the core, so their levels are left out of the gap. Our DFT code has no PAW file of Eu, Gd or Yb with 4f in the core, so VASP calculated these cells. The undoped ones are our DFT code's.", "check_against_measurements": "This method missed its check: for six elements, differences between mean shifts were 0.32 V off, where 0.25 was allowed and predicting no change gives 0.44. That supports a large change's direction, and not its size. The other quantities are unchecked. No measured shift was compared for Eu. Measured with Sr alone, in other stacks: the most negative of five caps of unknown dose (Kirsch et al., Applied Physics Letters, 2008), whose shifts were 0.25 to 0.6 V in size (Sivasubramani et al., VLSI Symposium 2007).", "limits": "There is no silicon channel, gate metal or fixed charge, and the layer was put at the interface by hand. The potentials have no explicit long-range electrostatics. PET-MAD's energies favour large dipoles more than r²SCAN's do, so it probably exaggerates differences between layers. The slab's free faces can set its gap. The melt's height is fixed by an assumed volume for each oxide, which the added thickness mostly repeats.", "note": "This is one small glass. Its step scatters from glass to glass by 0.6 to 1.2 V, depending on the layer, so only the mean of many is a prediction. A state's shares are of its weight inside VASP's PAW spheres, and another division would give other shares.", "zero_of_the_shifts": "The blank only adds HfO₂ to HfO₂, which should shift nothing, yet its vacuum step lies 0.26 ± 0.05 V from that of the stack with no layer, for an unknown cause. So the zero of these shifts is unsure by about that much, and those from the blank were mostly more negative than the measured ones.", "threshold_shift_of_all_cells_V": {"mean": -1.008, "standard_error": 0.083, "cells": 128, "mean_from_the_stack_with_no_layer": -0.743}, "r2SCAN": {"vacuum_step_hafnia_less_silica_eV": 0.088, "slab_gap_eV": 3.966, "highest_filled_state_shares": {"O": 0.95, "Si": 0.0, "Hf": 0.05, "Eu": 0.0, "Sr": 0.0}, "lowest_empty_state_shares": {"O": 0.52, "Si": 0.24, "Hf": 0.09, "Eu": 0.06, "Sr": 0.09}, "threshold_shift_V": -1.364, "largest_force_left_eV_per_angstrom": 0.507, "dopants": {"Eu": {"effective_coordination_number": 6.15, "oxygen_bond_angstrom": 2.34, "share_of_its_oxygens_on_Si": 0.36, "share_of_its_oxygens_on_Hf": 0.64}, "Sr": {"effective_coordination_number": 5.81, "oxygen_bond_angstrom": 2.567, "share_of_its_oxygens_on_Si": 0.49, "share_of_its_oxygens_on_Hf": 0.63}}, "Si_O_Si_bridges": 40, "oxygens_on_one_Si": 17, "O_O_bonds": 0}, "structure_from_the_learned_potentials": {"cell_angstrom": [10.5, 10.5, 29.0], "elements": "O O O O O O Si O Si Si Si O O O O O Si Si Si O O O O O O Si Si Si O O O Si O O O O Si O O O O Si O O O O Si Si O O Si Si O O Si O O O O O Si Si Si Si O O O Si O O O Si O O Hf O O Hf Hf Hf O O O Hf O O O O Hf O O O Hf O O Hf O O O O Hf O Hf O O Hf O O O O O O Hf Hf Hf O Hf Hf O O O Hf Hf O Hf O O O Hf O Hf O O O O O O O O Hf Hf O O Hf O O Eu Eu O O O Sr Sr Sr Sr O O O O Sr Sr", "tags": "01000110010010111010110110011101111010000110111101110000110000011010101022221112112112212212212122211122122221112211111112221112121121212122221111111111111111111", "positions_angstrom": [[2.609, 7.785, 8.195], [9.651, 6.739, 11.566], [5.663, 5.964, 8.412], [4.306, 8.141, 6.247], [8.296, 1.01, 6.083], [7.288, 5.891, 12.204], [6.346, 9.461, 11.621], [8.242, 5.737, 7.407], [5.286, 4.387, 8.346], [8.573, 5.488, 16.417], [10.488, 8.053, 6.361], [6.395, 3.799, 7.336], [1.338, 0.441, 13.213], [2.153, 3.563, 5.627], [5.24, 3.713, 9.812], [1.281, 9.808, 9.445], [1.55, 10.443, 14.721], [8.825, 5.439, 5.92], [1.282, 8.203, 9.025], [3.838, 4.085, 7.684], [4.354, 1.262, 9.794], [1.265, 7.312, 10.388], [0.274, 1.742, 5.917], [7.669, 8.485, 11.884], [7.038, 5.678, 15.793], [6.728, 1.001, 6.414], [0.624, 3.317, 6.161], [3.623, 7.39, 17.229], [7.735, 6.908, 9.711], [9.677, 0.003, 10.82], [6.477, 1.127, 8.041], [5.572, 0.368, 9.115], [9.41, 6.74, 16.909], [5.084, 8.404, 11.31], [3.871, 2.639, 11.95], [6.797, 8.0, 7.431], [1.039, 3.472, 9.304], [1.538, 8.068, 5.843], [9.853, 0.628, 8.111], [2.889, 5.972, 6.172], [6.051, 10.086, 5.99], [0.623, 5.987, 11.169], [2.614, 3.406, 9.753], [4.785, 4.361, 5.267], [5.815, 0.019, 12.696], [0.395, 4.748, 10.108], [4.405, 7.414, 12.412], [0.018, 0.471, 9.582], [9.567, 6.902, 5.623], [0.589, 1.998, 9.83], [3.621, 8.359, 14.438], [8.044, 6.951, 11.288], [9.976, 4.324, 5.591], [4.895, 9.647, 8.311], [7.15, 6.618, 8.224], [6.222, 2.207, 5.43], [1.514, 3.665, 14.65], [1.381, 5.537, 12.483], [7.487, 4.775, 5.158], [0.604, 3.731, 7.715], [3.409, 4.463, 6.15], [5.507, 8.925, 6.993], [6.265, 3.812, 5.716], [3.998, 2.816, 10.349], [4.192, 5.898, 12.169], [0.049, 7.833, 8.012], [1.324, 1.135, 15.828], [2.859, 7.511, 6.611], [9.183, 4.822, 15.01], [9.984, 9.557, 6.012], [2.947, 8.218, 12.921], [9.77, 0.587, 6.504], [8.823, 3.501, 21.828], [1.83, 8.752, 21.835], [7.074, 10.166, 22.314], [3.574, 1.106, 23.842], [1.366, 9.538, 17.927], [4.288, 0.397, 16.646], [1.663, 5.412, 19.273], [5.325, 2.253, 23.416], [2.24, 6.783, 17.775], [0.782, 7.164, 19.782], [3.579, 8.797, 23.794], [8.613, 3.849, 19.511], [6.453, 7.536, 19.29], [1.827, 6.03, 22.026], [7.076, 6.357, 23.838], [3.938, 1.867, 15.139], [7.075, 4.916, 22.312], [1.826, 3.502, 21.831], [5.507, 4.158, 14.156], [5.328, 3.499, 21.829], [3.575, 10.165, 22.317], [7.16, 5.026, 20.186], [8.825, 8.75, 21.832], [5.464, 4.51, 16.463], [0.077, 6.356, 23.84], [5.324, 0.779, 22.028], [7.076, 1.107, 23.838], [0.483, 9.31, 15.1], [1.934, 8.779, 19.652], [7.699, 2.082, 19.141], [8.824, 2.254, 23.413], [3.577, 3.548, 23.788], [3.584, 10.14, 20.188], [1.828, 7.501, 23.418], [1.826, 0.78, 22.027], [0.075, 1.108, 23.84], [3.577, 6.355, 23.838], [1.451, 4.234, 17.648], [4.148, 8.93, 17.42], [3.475, 4.958, 20.129], [0.076, 10.167, 22.316], [3.576, 4.916, 22.312], [7.336, 1.138, 17.056], [5.08, 7.87, 13.898], [2.4, 3.001, 16.36], [5.26, 5.917, 19.461], [7.098, 10.085, 20.262], [10.191, 1.512, 18.504], [8.637, 9.952, 18.036], [5.326, 7.502, 23.414], [1.826, 2.253, 23.416], [0.075, 8.798, 23.791], [5.318, 9.177, 19.515], [4.868, 6.374, 17.411], [8.956, 1.041, 15.892], [8.826, 0.777, 22.026], [10.413, 0.124, 17.129], [5.324, 8.75, 21.829], [7.365, 4.75, 13.826], [7.772, 2.926, 13.366], [5.326, 6.028, 22.023], [10.396, 4.677, 20.074], [7.073, 8.799, 23.788], [6.573, 2.785, 16.24], [7.076, 3.55, 23.79], [5.656, 0.377, 18.214], [0.073, 3.549, 23.787], [0.075, 4.917, 22.313], [8.826, 7.502, 23.417], [8.826, 6.029, 22.026], [0.069, 9.93, 20.254], [8.913, 0.489, 19.742], [3.381, 1.802, 17.709], [3.173, 9.868, 14.906], [3.254, 4.31, 13.41], [5.908, 1.838, 14.104], [3.849, 7.604, 19.618], [3.593, 4.539, 15.827], [6.098, 0.272, 15.693], [3.269, 0.13, 11.829], [0.963, 6.057, 15.722], [4.684, 2.227, 19.728], [10.165, 9.123, 12.569], [3.152, 7.359, 15.583], [8.498, 4.447, 17.662], [5.425, 4.16, 18.403], [6.553, 10.273, 10.238], [8.901, 7.582, 19.402], [10.012, 2.481, 14.2]]}, "structure_after_r2SCAN": {"cell_angstrom": [10.5, 10.5, 29.0], "elements": "O O O O O O Si O Si Si Si O O O O O Si Si Si O O O O O O Si Si Si O O O Si O O O O Si O O O O Si O O O O Si Si O O Si Si O O Si O O O O O Si Si Si Si O O O Si O O O Si O O Hf O O Hf Hf Hf O O O Hf O O O O Hf O O O Hf O O Hf O O O O Hf O Hf O O Hf O O O O O O Hf Hf Hf O Hf Hf O O O Hf Hf O Hf O O O Hf O Hf O O O O O O O O Hf Hf O O Hf O O Eu Eu O O O Sr Sr Sr Sr O O O O Sr Sr", "tags": "01000110010010111010110110011101111010000110111101110000110000011010101022221112112112212212212122211122122221112211111112221112121121212122221111111111111111111", "positions_angstrom": [[2.609, 7.785, 8.195], [9.528, 6.717, 11.56], [5.663, 5.964, 8.412], [4.306, 8.141, 6.247], [8.296, 1.01, 6.083], [7.133, 5.74, 12.021], [6.12, 9.284, 11.51], [8.242, 5.737, 7.407], [5.286, 4.387, 8.346], [8.323, 5.339, 16.15], [10.488, 8.053, 6.361], [6.395, 3.799, 7.336], [1.119, 0.277, 13.009], [2.153, 3.563, 5.627], [5.232, 3.683, 9.796], [1.263, 9.788, 9.462], [1.358, 10.274, 14.512], [8.825, 5.439, 5.92], [1.269, 8.18, 9.032], [3.838, 4.085, 7.684], [4.327, 1.249, 9.704], [1.185, 7.263, 10.361], [0.274, 1.742, 5.917], [7.464, 8.366, 11.862], [6.787, 5.516, 15.559], [6.728, 1.001, 6.414], [0.624, 3.317, 6.161], [3.338, 7.183, 17.157], [7.755, 6.922, 9.667], [9.58, -0.042, 10.76], [6.477, 1.127, 8.041], [5.57, 0.362, 9.11], [9.156, 6.621, 16.567], [4.948, 8.198, 11.073], [3.869, 2.483, 11.899], [6.797, 8.0, 7.431], [1.02, 3.457, 9.318], [1.538, 8.068, 5.843], [9.853, 0.628, 8.111], [2.889, 5.972, 6.172], [6.051, 10.086, 5.99], [0.51, 5.988, 11.184], [2.595, 3.388, 9.765], [4.785, 4.361, 5.267], [5.442, -0.213, 12.537], [0.358, 4.71, 10.142], [4.202, 7.224, 12.167], [-0.017, 0.457, 9.587], [9.567, 6.902, 5.623], [0.569, 1.978, 9.846], [3.433, 8.144, 14.242], [7.924, 6.875, 11.256], [9.976, 4.324, 5.591], [4.895, 9.647, 8.311], [7.15, 6.618, 8.224], [6.222, 2.207, 5.43], [1.223, 3.438, 14.428], [1.173, 5.594, 12.567], [7.487, 4.775, 5.158], [0.604, 3.731, 7.715], [3.409, 4.463, 6.15], [5.507, 8.925, 6.993], [6.265, 3.812, 5.716], [3.992, 2.77, 10.321], [3.956, 5.726, 11.824], [0.049, 7.833, 8.012], [1.054, 0.942, 15.611], [2.859, 7.511, 6.611], [8.921, 4.64, 14.751], [9.984, 9.557, 6.012], [2.793, 8.074, 12.688], [9.77, 0.587, 6.504], [8.486, 3.226, 21.492], [1.493, 8.476, 21.499], [6.736, 9.89, 21.978], [3.236, 0.83, 23.507], [1.084, 9.303, 17.582], [4.029, 0.203, 16.367], [1.344, 5.205, 18.968], [4.988, 1.977, 23.08], [1.921, 6.396, 17.396], [0.487, 6.968, 19.416], [3.242, 8.522, 23.458], [8.32, 3.628, 19.222], [6.099, 7.304, 19.037], [1.489, 5.755, 21.69], [6.739, 6.081, 23.502], [3.634, 1.694, 14.908], [6.738, 4.64, 21.976], [1.489, 3.227, 21.495], [5.257, 4.079, 13.98], [4.991, 3.224, 21.494], [3.238, 9.889, 21.981], [6.842, 4.777, 19.878], [8.488, 8.474, 21.496], [5.185, 4.351, 16.191], [-0.26, 6.081, 23.504], [4.987, 0.503, 21.692], [6.738, 0.832, 23.502], [0.273, 9.14, 14.884], [1.523, 8.642, 19.361], [7.443, 1.863, 18.78], [8.487, 1.978, 23.078], [3.24, 3.272, 23.452], [3.27, 9.853, 19.86], [1.49, 7.226, 23.082], [1.489, 0.504, 21.691], [-0.262, 0.832, 23.505], [3.24, 6.079, 23.503], [1.087, 3.921, 17.418], [3.961, 8.749, 17.095], [3.174, 4.764, 19.809], [-0.262, 9.891, 21.98], [3.239, 4.64, 21.976], [7.066, 0.943, 16.724], [4.882, 7.605, 13.672], [2.09, 2.785, 16.161], [4.977, 5.628, 19.16], [6.771, 9.859, 19.926], [9.9, 1.252, 18.198], [8.333, 9.738, 17.711], [4.989, 7.227, 23.078], [1.488, 1.977, 23.08], [-0.262, 8.522, 23.456], [5.013, 8.97, 19.133], [4.609, 6.133, 17.144], [8.687, 0.801, 15.552], [8.488, 0.501, 21.69], [10.101, -0.123, 16.816], [4.987, 8.475, 21.493], [7.127, 4.585, 13.622], [7.5, 2.79, 13.076], [4.989, 5.752, 21.688], [10.071, 4.48, 19.788], [6.736, 8.523, 23.452], [6.319, 2.612, 15.969], [6.738, 3.274, 23.454], [5.395, 0.204, 17.909], [-0.265, 3.274, 23.451], [-0.262, 4.642, 21.977], [8.489, 7.227, 23.081], [8.489, 5.754, 21.69], [-0.26, 9.688, 19.918], [8.572, 0.263, 19.415], [3.065, 1.546, 17.454], [2.95, 9.677, 14.674], [3.022, 4.187, 13.282], [5.593, 1.706, 13.8], [3.466, 7.394, 19.008], [3.288, 4.305, 15.641], [5.824, 0.092, 15.396], [3.011, -0.033, 11.602], [0.716, 5.895, 15.353], [4.374, 1.975, 19.424], [9.785, 9.084, 12.611], [2.923, 7.177, 15.384], [8.261, 4.33, 17.419], [5.163, 3.909, 18.116], [6.515, 10.203, 10.225], [8.567, 7.317, 19.102], [9.743, 2.295, 13.896]]}, "run_times": ["melt and quench of 2 cells with the learned potential PET-MAD, 64 runs (161 atoms): 1,931 to 5,747 s each on 4 vCPUs (AMD EPYC, Intel Xeon).", "r²SCAN relaxation in VASP, 128 runs (161 atoms): 1,063 to 5,224 s each on 16 vCPUs (AMD EPYC, Intel Xeon).", "HSE06 single point in VASP, 4 runs (161 atoms): 1,303 to 2,457 s each on 16 vCPUs (AMD EPYC, Intel Xeon)."]}